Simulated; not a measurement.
{"formula": "BaSr2Ni", "space_group": "Pnna", "property": "electric field gradients and quadrupole couplings", "method": {"name": "r²SCAN", "program": "our DFT code", "known_error": "In our tests on 74 crystals, 83 quadrupole couplings of various elements lay typically 10% from the measured ones, and within 25% four times in five, though small ones can be far off."}, "notes": ["The gradients are for atoms at rest. Vzz is the tensor's principal value of largest size. A coupling is the size of eQVzz/h, for the isotope's tabulated quadrupole moment Q (Stone, IAEA, INDC(NDS)-0833, 2021).", "The gradient at Ni is less sure than the known error says. In our repeats of gradients over 0.3 × 10²¹ V/m² that passed our other checks, our DFT code's and VASP's sizes differed by over a quarter at 17 of 48 sites of Ni and 12 of 44 of Ir, against 4% of all others."], "caution": "Some of these results are doubtful; see the notes after them.", "values": {"sites": {"Ba": {"Vzz_1e21_V_per_m2": -2.84, "asymmetry": 0.74, "Vzz_axis": "at 25° to its shortest bond (to Ni)", "isotope": "137Ba", "quadrupole_coupling_size_MHz": 16.2, "highest_NQR_line_MHz": 8.81}, "Sr": {"Vzz_1e21_V_per_m2": 3.18, "asymmetry": 0.41, "isotope": "87Sr", "quadrupole_coupling_size_MHz": 23.4, "highest_NQR_line_MHz": 3.85}, "Ni": {"Vzz_1e21_V_per_m2": -1.09, "asymmetry": 0.52, "isotope": "61Ni", "quadrupole_coupling_size_MHz": 4.28, "highest_NQR_line_MHz": 2.23}}}, "structure": {"cell": {"a": 7.54, "b": 7.19, "c": 13.037}, "sites": [["Ba", "4d", 0.0911, 0.25, 0.25], ["Sr", "8e", 0.0784, 0.2302, 0.5746], ["Ni", "4c", 0.25, 0, 0.4105]], "relaxed_in": "r²SCAN", "starting_structure": "a calculated one from the Alexandria database"}, "ground_state": {"method": "r²SCAN", "program": "our DFT code", "energy_above_hull_meV_per_atom": 79, "magnetic_order": "none"}, "notes_on_the_results": {"notes": ["At Sr and Ni, a coarser mesh of k-points may change the gradient by up to a quarter, or by 0.04 × 10²¹ V/m² where it is small."]}, "run_times": {"this_property": ["Our DFT code, r²SCAN single point with electric field gradients, 2 runs (16 atoms): 21 s (144 k-points) and 34 s (280 k-points) on 16 vCPUs."]}}